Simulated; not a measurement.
{"formula": "CsGd2CuS4", "space_group": "Cmcm", "property": "altermagnetism and spin splitting", "method": {"name": "r²SCAN+rVV10", "program": "dft", "known_error": "Its classing of a given order agreed with a second analysis for all 137 antiferromagnets in our tests, so it is as sure as the calculated order and structure."}, "notes": ["The remaining notes are on the crystal's structure and ground state.", "The gap in r²SCAN+rVV10 is typically 20 to 30% too narrow, by our tests.", "r²SCAN+rVV10 can choose the wrong magnetic order, or give one to a crystal that really has none."], "structure": {"cell": {"a": 4.013, "b": 14.076, "c": 13.833}, "sites": [["Cs", "4c", 0, 0.1043, 0.25], ["Gd", "8f", 0, 0.3658, 0.0603], ["Cu", "4c", 0, 0.8308, 0.25], ["S", "4a", 0, 0, 0], ["S", "4c", 0, 0.4163, 0.25], ["S", "8f", 0, 0.2572, 0.6077]], "relaxed_in": "r²SCAN+rVV10", "starting_structure": "a calculated one, made by putting other elements into a structure from the Materials Project or the Crystallography Open Database and relaxing it with the learned potential PET-OMat"}, "values": {"is_altermagnet": false, "largest_spin_moment_within_a_sphere_μB": 6.95, "best_other_order_less_best_altermagnet_meV_per_magnetic_atom": -3.6}, "ground_state": {"method": "r²SCAN+rVV10", "program": "dft", "energy_above_hull_meV_per_atom": 0, "magnetic_order": "antiferromagnetic"}, "notes_on_the_results": {"notes": ["In the calculated order, spins are parallel out to 4.01 Å, and opposed in all of the Gd–Gd pairs at 4.13 Å and in all at 4.17 Å. The real crystal's pattern can be another.", "It isn't an altermagnet, since an inversion takes one spin's atoms to the other's, which makes the two spins' bands the same at every k-point. Of the orders that were searched, the best altermagnet lies 3.6 meV per Gd higher. That compares the best order of each sort on the structure and k-points of the search's rougher runs, and so leaves out what each gains by relaxing."]}}